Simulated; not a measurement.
{"formula": "BaAg2SnSeS3", "space_group": "P1", "property": "effective masses", "method": {"name": "r²SCAN+rVV10 without spin–orbit coupling or phonons, as the bare bands' conductivity masses, averaged over each edge's carriers at 300 K", "program": "The DFT code and BoltzTraP2 26.3.1"}, "notes": ["A carrier's mass is the harmonic mean over directions.", "The distance to the next band is the least at one k-point, among the states within 0.1 eV of the edge.", "Coordinates of k are in the reciprocal axes of the conventional cell.", "The remaining notes are on the crystal's structure and ground state.", "r²SCAN+rVV10 puts Cu's and Ag's filled d levels too high, so such a compound's gap is typically 0.6 to 1.1 eV too narrow, and can close."], "caution": "Some of these results are doubtful; see the notes after them.", "structure": {"cell": {"a": 6.4, "b": 6.44, "c": 6.487, "alpha": 115.2, "beta": 111.86, "gamma": 101.19}, "sites": [["Ag", "1a", 0, 0, 0], ["Ag", "1a", 0.3861, 0.356, 1.0005], ["Ba", "1a", 0.7019, 0.1931, 0.512], ["Sn", "1a", 0.1956, 0.6853, 0.4907], ["Se", "1a", 0.2312, 0.7214, 0.9069], ["S", "1a", 0.1741, 0.0612, 0.5101], ["S", "1a", 0.5612, 0.6531, 0.4849], ["S", "1a", 0.8306, 0.3162, 0.105]], "relaxed_in": "r²SCAN+rVV10", "starting_structure": "a calculated one from the Open Quantum Materials Database"}, "values": {"electron_mass_mₑ": 0.3, "electron_masses_by_direction_mₑ": {"along [011]": 0.22, "along [101]": 0.31, "along [110]": 0.47}, "electron_density_of_states_mass_mₑ": 0.31, "effective_density_of_conduction_states_at_300_K_per_cm3": 4.3e+18, "conduction_bottom_at": "Γ", "distance_to_the_next_conduction_band_eV": 1.47, "hole_mass_mₑ": 0.45, "hole_masses_by_direction_mₑ": {"at 22° from the normal to the ab plane": 0.34, "at 22° from [1−10]": 0.4, "at 6° from [110]": 0.81}, "hole_density_of_states_mass_mₑ": 0.47, "effective_density_of_valence_states_at_300_K_per_cm3": 8e+18, "valence_top_at": "zone-boundary point k = (0.5, 0.5, −0.5)", "distance_to_the_next_valence_band_eV": 1.74}, "ground_state": {"method": "r²SCAN+rVV10", "program": "dft", "energy_above_hull_meV_per_atom": 4, "magnetic_order": "none"}, "notes_on_the_results": {"notes": ["The gap of these bands, 0.64 eV, is well under HSE06's with spin–orbit coupling, 1.20, so a light band's mass is probably too light."], "on_the_method": {"known_error": "These bands' gap is far from HSE06's, which our tests don't cover, and a light band's mass can then be off by a factor of two or more."}}, "run_times": {"this_property": ["r²SCAN+rVV10 single point with band energies, 5 runs (8 atoms, 5×5×5 k-mesh): from 17 s (bands at 320 k-points) to 23 s (bands at 256 k-points) on 16 vCPUs (AMD EPYC), summing to 1.7 min.", "BoltzTraP2, band interpolation and Boltzmann transport (8 atoms, 2 bands, 624 irreducible k-points): 8 s on 4 vCPUs (AMD EPYC).", "Together these used 27 vCPU-minutes."]}}